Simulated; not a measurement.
{"film": "CoSi2", "face": "CoSi₂(110)", "precursor": "CoH(PF3)4", "co_reactants": ["Si2Cl6", "H2"], "about": "A calculated cycle of thermal atomic layer deposition (ALD), in growth on one face of the film itself, so it says nothing of nucleation on another material. Its values are calculated, and use a measurement only where they say so. The precursor and the process may never have been tried, and volatility wasn't calculated. * marks an adsorbed species, (g) a gas and (s) a solid. Formulas show which atoms are joined, and no multiple bonds.", "caveat": "In rev-vdW-DF2's tests of this slab with Cl, CO and an adatom, a finer k-mesh than the energies' moved an energy of adsorption by up to 0.03 eV (1.8%), a wider cell (where the site was the same) by 0.02 eV (1.3%), and more held layers by 0.03 eV (1.8%), where the percentages are of those energies' mean size.", "series": ["Thermal ALD on CoSi₂(110) with Si2Cl6 and then H2, in which the metal's precursor changes", "Thermal ALD on CoSi₂(110) from CoH(PF3)4, in which the co-reactant changes", "Thermal ALD from CoH(PF3)4 and Si2Cl6 and then H2, in which the film or its face changes"], "conditions": "CoH(PF3)4 at 10 Pa for 2 s, then Si2Cl6 at 100 Pa for 10 s, then H2 at 100 Pa for 10 s, each followed by 5 s in vacuum.", "method": {"slab": "The slab was cut from the crystal at rev-vdW-DF2's lattice (a = 5.349 Å), and is 7.6 Å thick, with its lowest 60% of atoms held and Co and Si outermost. In rev-vdW-DF2 its surface energy is 16% above that of the lowest face that was tried, (111), at chemical potentials midway between those of the film's equilibria with its two neighbouring solids.", "dft": "Plane-wave PAW DFT in our DFT code. Each adsorbed fragment and each step was calculated alone on a slab about 11 to 14 Å wide. Learned potentials proposed poses and paths, and rev-vdW-DF2 gave the structures and the adsorbates' harmonic vibrations. r²SCAN+rVV10, optB88-vdW and RPBE are single points on those. optB88-vdW is close kin to rev-vdW-DF2, so their agreement shows little. RPBE has no dispersion, and can leave a molecule unbound on those structures, which acts as a false barrier to its landing, so its kinetics means little for bulky precursors.", "network": "The steps were listed by rule: the loss of each ligand, the scissions of small fragments, chosen transfers of H and of ligands, and the ways to volatile products. A step outside that list may be faster. A metal complex or silane that any of our cycles doses is taken only in the pose in which it lands, even where a step makes it on the face. Some have a form that is lower by 0.2 to about 2 eV, so such a step can be far too slow.", "rates": "Harmonic transition-state theory, on the adsorbates' own modes less a saddle's lowest, with those under 50 cm⁻¹ raised to that, and ideal gases with their full entropy. There's no tunnelling, and equivalent paths count once. Diffusion and a molecule's landing in its adsorbed state are assumed to have no barrier. An atom joins or leaves a solid, with no barrier, as a bare adatom. On a flat face a lone one usually lies well above the solid, so the last ligand may leave more easily at a real step or island. A metal atom can also do so with one of the face's O, as at a kink, and in a further run with one halogen. Either can give etching, which may or may not be real. Where DFT's layers of a compound film's own elements, or of Al or Zn, gather into islands, atoms also pass straight between those and the solids, which can speed etching as well as growth, though a step's values are a lone adatom's. Other atoms first have to leave theirs.", "simulation": "Our own mean-field rate equations, with 15 sites a nm² and nothing fitted to measurements, ran from the clean face for up to 100 cycles. Residues can go on building up for thousands, so even a growth that isn't marked as still changing may later fall, or stop. By-products never return, one with a metal, Si or B but no C or H leaves no faster than its vapour pressure in that functional allows (where it isn't also a reactant, and the calculated solids and 100 Pa of O2 can make it up; RPBE's is often many powers of ten above the others', and can give false etching), and the face keeps its structure. In a cycle, residues stay on top and block the face, and a solid that their chemical potentials favour is only noted. The precursor was also run by itself, on the steps that all its cycles on this face share, and once more with its metal's carbides, nitrides, oxides and phosphides free to grow and one atomic layer of the film within reach. Any carbon of its own can also become graphite, with no barrier, in a third such run, and in no other. In those three its own O, and its N except on a nitride, are crowded as its other fragments are. No other solid has a surface of its own, so the model can miss the growth of an oxide that ends a real window. The cycles ended sooner only where they repeated exactly, or were very slow to integrate. Any others are marked as still changing if their deposit varied by over 5% plus 0.005 atoms a nm² in the last 30, unless they swing. A swing's mean can depend on the time steps. The metal and each calculated compound of the film's two elements can grow, with no barrier to nucleation or to mixing, though a bare metal atom reaches a compound only through its pure solid, and one atomic layer of the earlier film can react in each cycle, or in the whole of a reactant's run by itself. Many windows rest on that depth. Si or B that nothing takes up stays adsorbed, so its dose limits itself by assumption. Bare foreign adatoms that are under 1e-20 a site name no solid, unless the face also holds islands of them, or bare carbon chains.", "crowding": "A fragment's binding weakens as in DFT's layers of it, or of one with the same two or more atoms other than H, and steeply beyond the densest, which a small cell can make too sharp for a large ligand. Any other, and NH3, is raised by the layer's spreading pressure times its van der Waals footprint, and if it's volatile by at most its binding. Any attraction in DFT's layers is left out, unless single atoms gather into islands. A gas with a calculated vapour pressure counts as volatile above 1e-4 Pa, a sharp switch that can itself start or stop the growth. Only this cycle's own layers lend their curves, so another cycle on this face may crowd the same fragment differently. A molecule that may lie on top of the layer takes almost no room, so one that evaporates slowly can pile up past a layer. A metal complex's saddle is raised as its reactants are, and any other by the mean of its two sides. There are no hydrogen bonds between unlike species, so NH3 and H2O are hindered too much. In 5678 of our rev-vdW-DF2 calculations of a fragment or a saddle in a layer of another, made after this rule was chosen, the mean rise was 0.52 eV, and 0.80 eV by this rule, whose mean error was 0.50 eV (77% of the rises' mean size). 40% of those layers were of O, CO, Cl or F, and 75% on pure metals. A full layer can jam, since a step's products need their whole size in it, which can give a false lack of growth. Growth can be very sensitive to those sizes: making one residue 7% smaller cut one cycle's a hundredfold, and giving fragments that differ only in H their own sizes, in place of one, moved some onsets by over 200 K, in several functionals alike. The model also assumes that H crowds only H, that bare metal atoms crowd only each other, that a co-reactant's own O, N, halogen, Si, B, Al or Zn species crowd only each other (but for O beside a halide or oxide precursor), and that all the rest crowd each other. In DFT's layers those groups do crowd each other. The assumption stands in for a real layer's defects and for reactions on top of it, so the groups' amounts can add up to more than a real face holds. One further run has a single group."}, "checks_against_measurements": ["This model missed our pass mark against published processes (70% of each outcome right, and temperatures within 50 K, better than guessing their median and 75% in order). So did an earlier version, whose cases guided its changes. It ran at its own doses, on flat faces, and is fitted to no case, but wasn't built blind to any. Growth counted, self-limited or not, at any temperature that the paper tried, unless one foreign solid stayed favoured. The figures are rev-vdW-DF2's. Its new cases are too few for a pass. Of 6 processes that grew the metal, it grew it in 3, but all of those are just old cases with one more dose. In 6 that grew an oxide or a nitride, it grew no metal, but nothing else either. For 7 precursors, its temperatures of decomposition were a mean 219 K from the published ones (42% of the absolute temperature; +162 K with its sign), or 120 K (23%; +40 K) if their carbon can become graphite, against 85 K for guessing their median. Many of the published ones are only upper bounds, and one is disputed. On the old cases, which are no test of the changes, it grew the metal in 19 of the 24 that did (RPBE in 4, and rev-vdW-DF2 in 2 if every adsorbate crowds every other), and wrongly in 3 of the 11 that didn't. It was off by 78 K (16%; +58 K) in 18 lowest reported temperatures of growth, against 47 K for guessing, and by 267 K (50%; +255 K) in 8 of decomposition, or 126 K (24%; +37 K) with graphite, against 86 K. Temperatures outside 50 to 650 °C count as those ends, and without graphite 9 of the 15 precursors didn't decompose below 650 °C. Most of the processes that grew the metal burn the ligands of Ru, Rh or Ir, and none confirms the model's growth from a chloride, or of a silicide or an aluminide.", "The model also missed our pass mark on published processes for Co, Cu, Ni, Pt, W and four nitrides, with no silicide or aluminide among them. They were listed beforehand, but the model was then changed after runs on closely related cycles, and a few weren't calculated. In rev-vdW-DF2 it grew the metal in 13 of 15 that did (7 if every adsorbate crowds every other, and 4 in RPBE), though two of those were only a Cu precursor's own decomposition. The count stayed at 13 until more of nitrogen's steps were added, which made it 14, but that came after these results had been seen, so the gain is no test. It grew the metal in just 2 of 12 more that had been set aside as poorer tests. It grew a conducting nitride in 2 of 10 that did, and only from 450 °C. Of 28 that gave an oxide, another nitride or nothing, it wrongly grew the conductor in 11 (4 with that crowding), and nothing in 14. With O₂ or O₃ as the only co-reactant, all 12 processes of Co, Cu, Ni and W really gave oxides, but it gave the metal in 7. It was off by a mean 122 K (23% of the absolute temperature; +89 K with its sign) in 11 lowest reported temperatures of growth, most of all on the nitrides, against 79 K for guessing their median. In 11 temperatures of decomposition, many only bounds and none on Cu or Ni, it was off by 264 K (51%; +264 K), or 135 K (26%; +84 K) with graphite, against 66 K. Those figures count as 650 °C the 2 that didn't grow below that, and the 7 that didn't decompose (1 with graphite).", "Against the tabulated enthalpies of 26 whole reactions of 12 precursors (halides, carbonyls and RuO₄), for each molecule of precursor, the mean absolute error was 1.57 eV (47% of the mean size) in rev-vdW-DF2, 1.59 (47%) in r²SCAN+rVV10, 1.94 (57%) in optB88-vdW and 1.76 (52%) in RPBE. Every one was too far uphill in every method, so the methods' spread doesn't show this error. VASP repeated three of them in all but RPBE, and was a further 0.05 to 0.36 eV uphill (2% to 13% of the error). In rev-vdW-DF2, 93 differences between them of over 0.3 eV (5.1 on average) were 15% off, and 95% had the right sign. So rev-vdW-DF2 missed our pass mark (0.5 eV and 15%). For 3 that burn two precursors' ligands, the mean absolute error was 5.53 eV (8.9% of the mean size) in rev-vdW-DF2, 4.46 (7.1%) in r²SCAN+rVV10, 5.67 (9.1%) in optB88-vdW and 4.88 (7.8%) in RPBE. So rev-vdW-DF2 missed our pass mark (the same).", "Against 15 barriers of small molecules on Ru, Rh, Ir and NiAl, derived from measurements (three are those of functionals that match molecular beams, one of them RPBE), the mean absolute error was 0.41 eV (46% of the mean size) in rev-vdW-DF2, 0.50 (55%) in r²SCAN+rVV10, 0.35 (39%) in optB88-vdW and 0.16 (18%) in RPBE. On average rev-vdW-DF2 put the 7 from the gas 0.56 eV (77%) too low, the 5 splittings on the surface 0.29 eV (31%) too low and the 3 recombinations 0.28 eV (22%) too high. In rev-vdW-DF2, 29 differences between them of over 0.2 eV (0.87 on average) were 58% off, and 86% had the right sign. So rev-vdW-DF2 missed our pass mark (0.2 eV and 25%, with differences under 50% off and 85% right in sign). RPBE met it. Trends between faces are barely tested. No measured case had a halogen, a precursor or a large ligand, or was on Mo or a silicide.", "Against 9 binding energies of H, O and small molecules on Ru, Rh and Ir, derived from measurements, the mean absolute error was 0.33 eV (29% of the mean size) in rev-vdW-DF2, 0.49 (43%) in r²SCAN+rVV10, 0.33 (29%) in optB88-vdW and 0.29 (25%) in RPBE. In rev-vdW-DF2, all of them were too strong. RPBE's error is mostly that of NH₃ and two alkanes, which it binds too weakly or not at all. In rev-vdW-DF2, 7 differences between them of over 0.2 eV (0.61 on average) were 25% off, and 100% had the right sign. So rev-vdW-DF2 missed our pass mark (0.2 eV and 25%, with differences under 50% off and 85% right in sign). Trends between faces are barely tested. No measured case had a halogen, a precursor or a large ligand, or was on Mo or a compound."], "this_network": {"fragments": 62, "steps": {"with a saddle": 74, "with no saddle on their lowest proposed path": 1, "with an estimated top": 3, "dropped, since a fragment of theirs falls apart by itself": 5}, "layers": 11}, "how_steps_are_given": "Each functional's list is the reaction energy and the barrier (electronic, in eV), and log10 of the rate constant per second at 200, 300 and 400 °C. All are for the bare face, and count from reactants that lie apart, so crowding changes them. A rate is the constant times each reactant's coverage, and a landing's is for one site at its dose's pressure. The bonds and the prefactor are rev-vdW-DF2's, and the prefactor goes with the electronic barrier at 300 °C. The lists of fastest steps rank only scissions, chosen transfers and desorption, and not additions or most other reverse steps, which may be faster.", "cycle": {"simulation": "rev-vdW-DF2's at 400 °C", "outcome": "no growth of CoSi2", "route": "A closed route for one unit of film, which doesn't run at any useful rate. It's pieced together from the commonest steps in any of that simulation's cycles, with a preference for taking up a co-reactant and for ordinary by-products.", "net": {"reaction": "CoH(PF3)4(g) + Si2Cl6(g) + 5/2 H2(g) → CoSi2(s) + 4 PF3(g) + 6 HCl(g)", "electronic energy, and free energy at 200, 300 and 400 °C with each gas at 1 bar, in eV": {"rev-vdW-DF2": [5.04, 0.69, -0.15, -0.98], "r²SCAN+rVV10": [6.14, 1.78, 0.94, 0.12], "optB88-vdW": [5.48, 1.13, 0.29, -0.54], "RPBE": [4.19, -0.17, -1.01, -1.83]}, "agreement": "The functionals disagree on the sign at 300 °C, where they differ by up to 1.95 eV, or 326% of its mean size.", "by_other_methods": {"about": "Enthalpy at 298 K, partly from measurement. The gases and the solid's free atoms are in each method, in Gaussians, with rev-vdW-DF2's vibrations. The atoms condense by their elements' measured enthalpies of sublimation (CRC Handbook, 2000), and a compound forms from its elements in rev-vdW-DF2. It has no spin–orbit coupling, whose lowering of a heavy atom would put deposition further downhill. No rate or simulation uses it. Against the tabulated enthalpies of 12 reductions of gaseous halides and oxides by H₂, the mean absolute error was 0.46 eV (20% of the mean size) in ωB97M-V, 0.55 (23%) in ωB97M(2) and 0.35 (15%) in CCSD(T). So ωB97M-V missed our pass mark (0.5 eV and 15%). On the 26 reactions by which the slabs' methods were checked, the mean absolute error was 0.72 eV (21% of the mean size) in ωB97M-V, 0.85 (25%) in ωB97M(2) and 0.32 (9.4%) in CCSD(T). On the 3 that burn ligands, the mean absolute error was 1.68 eV (2.7% of the mean size) in ωB97M-V, 1.68 (2.7%) in ωB97M(2) and 0.32 (2.1%) in CCSD(T) (on the 1 that gave a value). No scored case had Rh or Ir. The double hybrid ωB97M(2) can break down on Ni and Co complexes: it gives 4.0 eV for Ni(CO)4 → Ni + 4 CO, over twice CCSD(T)'s 1.9. No scored case had Co.", "enthalpy_at_25_°C_eV": {"ωB97M-V": 3.77, "ωB97M(2)": 6.85}}}, "doses": [{"dose": "CoH(PF3)4", "sum": "CoH(PF3)4(g) + 2 Si* → CoSi2(s) + 4 PF3(g) + 1/2 H2(g)", "steps": [{"step": "CoH(PF3)4(g) → CoH(PF3)4*", "rev-vdW-DF2": [-0.54, 0.0, 3.6, 3.3, 2.8], "r²SCAN+rVV10": [-0.65, 0.0, 3.6, 3.6, 3.5], "optB88-vdW": [-0.75, 0.0, 3.6, 3.6, 3.5], "RPBE": [0.27, 0.27, -4.5, -3.8, -3.3]}, {"step": "CoH(PF3)4* → Co(PF3)4* + H*", "rev-vdW-DF2": [0.33, 0.55, 8.0, 8.8, 9.5], "r²SCAN+rVV10": [0.26, 0.59, 7.5, 8.5, 9.2], "optB88-vdW": [0.31, 0.54, 8.0, 8.9, 9.5], "RPBE": [0.83, 1.01, 3.1, 4.8, 6.0], "bonds_at_the_saddle": "Co–H 2.33 Å", "log10_prefactor": 13.6}, {"step": "Co(PF3)4* → Co(PF3)3* + PF3*", "rev-vdW-DF2": [-2.9, 0.36, 7.2, 7.9, 8.4], "r²SCAN+rVV10": [-3.31, 0.17, 9.3, 9.6, 9.8], "optB88-vdW": [-2.71, 0.45, 6.3, 7.1, 7.7], "RPBE": [-2.54, 0.93, 1.2, 2.9, 4.1], "bonds_at_the_saddle": "Co–P 2.22 Å", "log10_prefactor": 11.1}, {"step": "Co(PF3)3* → Co(PF3)2* + PF3*", "rev-vdW-DF2": [-0.24, 0.82, 3.9, 5.4, 6.5], "r²SCAN+rVV10": [-0.16, 1.01, 1.9, 3.8, 5.1], "optB88-vdW": [-0.28, 0.79, 4.3, 5.7, 6.8], "RPBE": [-0.44, 0.87, 3.4, 5.0, 6.2], "bonds_at_the_saddle": "Co–P 2.17 Å", "log10_prefactor": 12.7}, {"step": "Co(PF3)2* → Co(PF3)* + PF3*", "rev-vdW-DF2": [-1.62, 0.39, 9.0, 9.7, 10.2], "r²SCAN+rVV10": [-1.81, 0.46, 8.2, 9.0, 9.6], "optB88-vdW": [-1.46, 0.45, 8.3, 9.1, 9.7], "RPBE": [-1.59, 0.47, 8.0, 8.9, 9.5], "bonds_at_the_saddle": "Co–P 2.15 Å", "log10_prefactor": 13.1}, {"step": "Co(PF3)* → Co* + PF3*", "rev-vdW-DF2": [-0.19, 0.79, 4.2, 5.7, 6.7], "r²SCAN+rVV10": [-0.12, 0.9, 3.0, 4.7, 5.8], "optB88-vdW": [-0.24, 0.83, 3.8, 5.4, 6.4], "RPBE": [-0.26, 0.84, 3.7, 5.2, 6.3], "bonds_at_the_saddle": "Co–P 2.35 Å", "log10_prefactor": 12.6}, {"step": "PF3* → PF3(g)", "times": "4", "rev-vdW-DF2": [1.46, 1.46, 2.0, 4.5, 6.3], "r²SCAN+rVV10": [1.79, 1.79, -1.5, 1.6, 3.8], "optB88-vdW": [1.47, 1.47, 1.9, 4.4, 6.2], "RPBE": [0.94, 0.94, 7.6, 9.1, 10.1], "log10_prefactor": 17.3}, {"step": "2 H* → H2*", "times": "1/2", "rev-vdW-DF2": [0.13, 0.34, 10.7, 11.4, 11.8], "r²SCAN+rVV10": [0.29, 0.49, 9.2, 10.1, 10.7], "optB88-vdW": [0.09, 0.34, 10.7, 11.4, 11.8], "RPBE": [0.07, 0.31, 11.1, 11.7, 12.1], "bonds_at_the_saddle": "H–H 1.38 Å", "log10_prefactor": 14.4}, {"step": "H2* → H2(g)", "times": "1/2", "rev-vdW-DF2": [0.39, 0.39, 11.3, 11.8, 12.2], "r²SCAN+rVV10": [0.52, 0.52, 9.9, 10.7, 11.2], "optB88-vdW": [0.36, 0.36, 11.6, 12.1, 12.4], "RPBE": [0.22, 0.22, 13.0, 13.1, 13.1], "log10_prefactor": 15.3}, {"step": "Co* → Co(s)", "reaction_energy_eV": {"rev-vdW-DF2": 1.18, "r²SCAN+rVV10": 1.08, "optB88-vdW": 1.07, "RPBE": 1.26}}, {"step": "1/2 Co(s) + Si* → 1/2 CoSi2(s)", "times": "2", "reaction_energy_eV": {"rev-vdW-DF2": -0.68, "r²SCAN+rVV10": -0.55, "optB88-vdW": -0.61, "RPBE": -0.56}}]}, {"dose": "Si2Cl6", "sum": "2 CoSi2(s) + Si2Cl6(g) → 2 Co* + 6 SiCl*", "steps": [{"step": "Si2Cl6(g) → Si2Cl6*", "rev-vdW-DF2": [-0.58, 0.0, 4.7, 4.7, 4.6], "r²SCAN+rVV10": [-0.68, 0.0, 4.7, 4.7, 4.6], "optB88-vdW": [-0.75, 0.0, 4.7, 4.7, 4.6], "RPBE": [0.61, 0.61, -6.4, -5.1, -4.1]}, {"step": "Si2Cl6* → 2 SiCl3*", "note": "Its top is the highest of several saddles.", "rev-vdW-DF2": [-1.6, 0.36, 8.3, 9.0, 9.4], "r²SCAN+rVV10": [-1.75, 0.44, 7.5, 8.3, 8.8], "optB88-vdW": [-1.42, 0.42, 7.7, 8.4, 9.0], "RPBE": [-1.22, 0.67, 5.0, 6.2, 7.1], "bonds_at_the_saddle": "Si–Si 2.40 Å", "log10_prefactor": 12.1}, {"step": "SiCl3* → SiCl2* + Cl*", "times": "2", "rev-vdW-DF2": [-0.01, 0.15, 10.9, 11.2, 11.4], "r²SCAN+rVV10": [-0.1, 0.13, 11.2, 11.4, 11.6], "optB88-vdW": [0.0, 0.17, 10.6, 11.0, 11.2], "RPBE": [0.01, 0.17, 10.6, 11.0, 11.2], "bonds_at_the_saddle": "Cl–Si 2.56 Å", "log10_prefactor": 12.5}, {"step": "SiCl2* → SiCl* + Cl*", "times": "2", "rev-vdW-DF2": [-0.48, 0.34, 9.2, 9.9, 10.3], "r²SCAN+rVV10": [-0.7, 0.31, 9.6, 10.1, 10.5], "optB88-vdW": [-0.32, 0.47, 7.9, 8.7, 9.3], "RPBE": [-0.48, 0.35, 9.2, 9.8, 10.2], "bonds_at_the_saddle": "Si–Cl 2.61 Å", "log10_prefactor": 12.8}, {"step": "1/2 CoSi2(s) → 1/2 Co(s) + Si*", "times": "4", "reaction_energy_eV": {"rev-vdW-DF2": 0.68, "r²SCAN+rVV10": 0.55, "optB88-vdW": 0.61, "RPBE": 0.56}}, {"step": "Co(s) → Co*", "times": "2", "reaction_energy_eV": {"rev-vdW-DF2": -1.18, "r²SCAN+rVV10": -1.08, "optB88-vdW": -1.07, "RPBE": -1.26}}, {"step": "Cl* + Si* → SiCl*", "times": "4", "rev-vdW-DF2": [-0.43, 0.52, 7.6, 8.6, 9.2], "r²SCAN+rVV10": [-0.47, 0.76, 5.0, 6.4, 7.4], "optB88-vdW": [-0.31, 0.54, 7.4, 8.4, 9.1], "RPBE": [-0.6, 0.61, 6.7, 7.8, 8.6], "bonds_at_the_saddle": "Si–Cl 2.77 Å", "log10_prefactor": 13.1}]}, {"dose": "H2", "sum": "2 Co* + 3 H2(g) + 6 SiCl* → 2 CoSi2(s) + 6 HCl(g) + 2 Si*", "steps": [{"step": "H2(g) → H2*", "times": "3", "rev-vdW-DF2": [-0.39, 0.0, 5.8, 5.7, 5.7], "r²SCAN+rVV10": [-0.52, 0.0, 5.8, 5.7, 5.7], "optB88-vdW": [-0.36, 0.0, 5.8, 5.7, 5.7], "RPBE": [-0.22, 0.0, 5.7, 5.5, 5.3]}, {"step": "SiCl* → Cl* + Si*", "times": "6", "rev-vdW-DF2": [0.43, 0.95, 2.8, 4.5, 5.8], "r²SCAN+rVV10": [0.47, 1.23, -0.3, 2.0, 3.6], "optB88-vdW": [0.31, 0.86, 3.8, 5.4, 6.5], "RPBE": [0.6, 1.21, 0.0, 2.2, 3.8], "bonds_at_the_saddle": "Si–Cl 2.77 Å", "log10_prefactor": 12.9}, {"step": "H2* → 2 H*", "times": "3", "rev-vdW-DF2": [-0.13, 0.21, 12.0, 12.3, 12.5], "r²SCAN+rVV10": [-0.29, 0.2, 12.2, 12.5, 12.7], "optB88-vdW": [-0.09, 0.25, 11.7, 12.0, 12.3], "RPBE": [-0.07, 0.24, 11.8, 12.1, 12.3], "bonds_at_the_saddle": "H–H 1.38 Å", "log10_prefactor": 14.2}, {"step": "Cl* + H* → HCl*", "times": "6", "rev-vdW-DF2": [1.09, 1.17, 1.6, 3.7, 5.1], "r²SCAN+rVV10": [1.31, 1.41, -1.0, 1.5, 3.3], "optB88-vdW": [1.06, 1.15, 1.7, 3.8, 5.2], "RPBE": [0.92, 1.01, 3.2, 5.0, 6.3], "bonds_at_the_saddle": "Cl–H 1.47 Å", "log10_prefactor": 13.9}, {"step": "HCl* → HCl(g)", "times": "6", "rev-vdW-DF2": [0.28, 0.28, 11.7, 12.0, 12.2], "r²SCAN+rVV10": [0.34, 0.34, 10.9, 11.4, 11.7], "optB88-vdW": [0.31, 0.31, 11.3, 11.7, 12.0], "RPBE": [-0.08, 0.0, 13.0, 13.1, 13.1], "log10_prefactor": 14.4}, {"step": "Co* → Co(s)", "times": "2", "values": "as above"}, {"step": "Co(s) + Si* → CoSi(s)", "times": "2", "reaction_energy_eV": {"rev-vdW-DF2": -1.18, "r²SCAN+rVV10": -0.94, "optB88-vdW": -1.02, "RPBE": -1.03}}, {"step": "CoSi(s) + Si* → CoSi2(s)", "times": "2", "reaction_energy_eV": {"rev-vdW-DF2": -0.18, "r²SCAN+rVV10": -0.16, "optB88-vdW": -0.19, "RPBE": -0.08}}]}]}, "competing_reactions": {"fastest_steps_of_each_reactant_and_ligand": {"CoH(PF3)4*": [{"step": "CoH(PF3)4* → CoH(PF3)4(g)", "rev-vdW-DF2": [0.54, 0.54, 12.5, 13.1, 13.1], "r²SCAN+rVV10": [0.65, 0.65, 11.3, 12.4, 13.0], "optB88-vdW": [0.75, 0.75, 10.3, 11.5, 12.3], "RPBE": [-0.27, 0.0, 13.0, 13.1, 13.1], "log10_prefactor": 17.9}, {"step": "CoH(PF3)4* → Co(PF3)4* + H*", "values": "as above"}, {"step": "CoH(PF3)4* + H* → Co(PF3)4* + H2*", "rev-vdW-DF2": [0.46, 0.67, 7.2, 8.3, 9.2], "r²SCAN+rVV10": [0.55, 0.9, 4.6, 6.2, 7.4], "optB88-vdW": [0.4, 0.65, 7.4, 8.5, 9.3], "RPBE": [0.9, 0.9, 3.5, 5.3, 6.6], "bonds_at_the_saddle": "Co–H 2.30 Å, H–H 0.91 Å", "log10_prefactor": 14.2}], "Si2Cl6*": [{"step": "Si2Cl6* → Si2Cl6(g)", "rev-vdW-DF2": [0.58, 0.58, 11.5, 12.4, 12.9], "r²SCAN+rVV10": [0.68, 0.68, 10.5, 11.5, 12.2], "optB88-vdW": [0.75, 0.75, 9.7, 10.9, 11.7], "RPBE": [-0.61, 0.0, 13.0, 13.1, 13.1], "log10_prefactor": 17.5}, {"step": "Si2Cl6* → SiCl2SiCl3* + Cl*", "note": "Its top is the highest of several saddles.", "rev-vdW-DF2": [-1.22, 0.36, 8.4, 9.0, 9.5], "r²SCAN+rVV10": [-1.34, 0.43, 7.6, 8.4, 8.9], "optB88-vdW": [-1.11, 0.42, 7.8, 8.5, 9.1], "RPBE": [-0.83, 0.66, 5.2, 6.4, 7.2], "bonds_at_the_saddle": "Cl–Si 2.17 Å", "log10_prefactor": 12.2}, {"step": "Si2Cl6* → 2 SiCl3*", "values": "as above"}], "H2*": [{"step": "H2* → 2 H*", "values": "as above"}, {"step": "H2* → H2(g)", "values": "as above"}], "PF3*": [{"step": "PF3* → PF2* + F*", "rev-vdW-DF2": [0.03, 0.87, 3.6, 5.1, 6.3], "r²SCAN+rVV10": [0.01, 0.93, 3.0, 4.7, 5.9], "optB88-vdW": [0.02, 0.89, 3.4, 5.0, 6.1], "RPBE": [0.13, 0.99, 2.3, 4.1, 5.4], "bonds_at_the_saddle": "P–F 2.02 Å", "log10_prefactor": 12.8}, {"step": "PF3* → PF3(g)", "values": "as above"}]}, "the_precursor_alone": {"about": "One dose and purge of the precursor on the clean face at 400 °C, in rev-vdW-DF2's simulation.", "gases_given_off_less_taken_up_per_nm2": {"SiF2(g)": 1.4, "PF3(g)": 1.3, "CoH(PF3)4(g)": -0.56, "H2(g)": 0.28}, "left_on_each_nm2": {"Si*": 6.2, "Co*": 3.9, "P*": 0.97, "SiF*": 0.2}, "one_of_its_routes": "CoH(PF3)4(g) → Co* + 4 PF3(g) + 1/2 H2(g)", "steps": [{"step": "CoH(PF3)4(g) → CoH(PF3)4*", "values": "as above"}, {"step": "CoH(PF3)4* → Co(PF3)4* + H*", "values": "as above"}, {"step": "Co(PF3)4* → Co(PF3)3* + PF3*", "values": "as above"}, {"step": "Co(PF3)3* → Co(PF3)2* + PF3*", "values": "as above"}, {"step": "Co(PF3)2* → Co(PF3)* + PF3*", "values": "as above"}, {"step": "Co(PF3)* → Co* + PF3*", "values": "as above"}, {"step": "PF3* → PF3(g)", "times": "4", "values": "as above"}, {"step": "2 H* → H2*", "times": "1/2", "values": "as above"}, {"step": "H2* → H2(g)", "times": "1/2", "values": "as above"}]}, "by_thermodynamics": {"about": "Each reactant's most favourable overall reaction by itself or with the film, whatever its rate, among the calculated solids and this network's gases, by rev-vdW-DF2's free energy at 300 °C.", "CoH(PF3)4": {"reaction": "2 CoSi2(s) + CoH(PF3)4(g) → 2 CoP2(s) + CoSi(s) + 3 SiF4(g) + 1/2 H2(g)", "electronic energy, and free energy at 200, 300 and 400 °C with each gas at 1 bar, in eV": {"rev-vdW-DF2": [-9.94, -11.48, -11.77, -12.06], "r²SCAN+rVV10": [-9.91, -11.46, -11.75, -12.03], "optB88-vdW": [-10.19, -11.74, -12.03, -12.31], "RPBE": [-9.32, -10.87, -11.16, -11.44]}, "agreement": "The functionals agree on the sign at 300 °C, where they differ by up to 0.87 eV, or 7% of its mean size."}, "Si2Cl6": {"reaction": "Si2Cl6(g) → 1/2 Si(s) + 3/2 SiCl4(g)", "electronic energy, and free energy at 200, 300 and 400 °C with each gas at 1 bar, in eV": {"rev-vdW-DF2": [-0.11, -0.37, -0.41, -0.46], "r²SCAN+rVV10": [-0.16, -0.42, -0.46, -0.51], "optB88-vdW": [-0.07, -0.33, -0.38, -0.42], "RPBE": [-0.11, -0.38, -0.42, -0.47]}, "agreement": "The functionals agree on the sign at 300 °C, where they differ by up to 0.08 eV, or 19% of its mean size."}, "H2": "none"}, "decomposition_in_the_gas": {"method": "Single points in Gaussian bases in our DFT code, on PBE0-D3(BJ) structures, for the single steps that a search with the learned potential OrbMol-v2 found likeliest. Saddles have transition-state theory's rates, and bonds that break without one a ceiling, from rejoining at every collision. The rates are for 10 Pa of the vapour in 100 Pa of N2, and are forward ones alone, so less is lost where the products rejoin. Surfaces, chains and routes of several steps aren't counted, and can be far faster. Against 5 measured rates of silanes' and aluminium alkyls' eliminations at high pressure, the rates were off by a mean factor of 18.1 in ωB97M-V, 19.8 in PBE0-D3(BJ) and 86.0 in r²SCAN-D4. As free-energy barriers, in ωB97M-V, 8 differences between them of over 0.2 eV (0.68 on average) were 29% off, and 100% had the right sign. So ωB97M-V missed our pass mark (tenfold, with differences under 50% off and 85% right in sign). No transition metal's rate was checked, nor the slowing at low pressure. These rates aren't in the simulation.", "CoH(PF3)4": {"fastest_at_400_°C": "CoH(PF3)4 → CoH(PF3)3 + PF3", "log10 of a ceiling on the calculated channels' forward rate per second at 200, 300 and 400 °C": {"ωB97M-V": [-0.3, 3.3, 5.7], "PBE0-D3(BJ)": [-1.5, 2.3, 5.0], "r²SCAN-D4": [-3.6, 0.6, 3.5], "ωB97M(2)": [-6.0, -1.4, 1.8], "CCSD(T)": [-2.4, 1.6, 4.3]}}, "Si2Cl6": {"fastest_at_400_°C": "Si2Cl6 → SiCl4 + SiCl2", "log10 of the calculated channels' forward rate per second at 200, 300 and 400 °C": {"ωB97M-V": [-7.2, -3.5, -1.0], "PBE0-D3(BJ)": [-7.7, -3.9, -1.3], "r²SCAN-D4": [-7.7, -4.0, -1.3], "ωB97M(2)": [-8.3, -4.4, -1.7], "CCSD(T)": [-8.8, -4.8, -2.1]}}, "H2": {"fastest_at_400_°C": "H2 → 2 H", "log10 of a ceiling on the calculated channels' forward rate per second at 200, 300 and 400 °C": {"ωB97M-V": [-39.8, -31.6, -25.8], "PBE0-D3(BJ)": [-38.0, -30.1, -24.5], "r²SCAN-D4": [-39.4, -31.3, -25.6], "ωB97M(2)": [-39.8, -31.6, -25.8], "CCSD(T)": [-40.2, -31.9, -26.1]}}}}, "simulated_growth": {"about": "Simulated every 25 °C. Growth is the metal's atoms a nm² in the last cycle, and counts from 0.15. It's unlimited, as in chemical vapour deposition, if it's over 30 or if a dose of the precursor by itself still deposits over a quarter as much after 200 to 1,900 s of it, on the shared steps, which lack any traps or routes that this cycle's add. That deposit may then still be changing, by tenfold or more. What one reactant deposits otherwise is named at about that share, and etching is a net loss of the metal. Such rates assume an endless supply of gas. Self-limited growth needn't be saturated, since the cycle may clear the residues that stop a reactant by itself. A window is where growth is self-limited, the metal's share of the deposit is within 9 at.% of the film's, the precursor doesn't go on depositing with its residues, and no foreign solid is named. One is named only if it's favoured at the end of every dose (in unlimited growth, of the precursor's), among the elements and the incomplete set of compounds, nearly all binary, that were calculated. The face also has to hold over one atom a nm² of each of its foreign elements, even if only in whole ligands, so a solid may be favoured within a window too. Of several, the one that gains most for each of its atoms is named, though another may be more stable. All four functionals put every checked deposition from a halide, a carbonyl or RuO4 too far uphill, by about half of its enthalpy's mean size, so a lack of growth, or etching, may be false even where they agree.", "doubt": "Any metal from the precursor by itself grows at this compound face's rates, though it would soon cover the face, so such growth may be false. ", "rev-vdW-DF2": {"outcomes": {"50 to 475 °C": "no growth of CoSi2", "500 to 575 °C": "no growth of CoSi2; a dose converts or removes nearly all of the main solid within reach, so the amounts may depend on that assumed depth", "600 to 650 °C": "no growth of CoSi2, with solid Co2P favoured; a dose converts or removes nearly all of the main solid within reach, so the amounts may depend on that assumed depth"}, "°C": [100, 150, 200, 250, 300, 350, 400], "Co in a cycle": [0, 0, 0, 0.0074, 0.01, 0.011, 0.015], "Si in a cycle": [-0.0066, -0.0075, 0, 0.031, 0.021, 0.021, 0.03], "Co from the precursor alone": [0, 0, 0, 0.006, 0.0071, 0.0062, 0.011], "still_changing_in_the_last_cycle": "250 to 325 and 400 to 650 °C", "at_400_°C_where_the_cycles_give_no_growth": {"left_on_each_nm2": {"Si*": 15, "P*": 2.8, "Co*": 2.6, "SiCl*": 0.062}, "most_limiting_step": "CoH(PF3)4* → Co(PF3)4* + H*, in the dose and purge of CoH(PF3)4. Its barrier on the bare face is 0.55 eV. Made ten times faster both ways, it raises the growth a few cycles later from 0.015 to 0.1, the most of 17 tried that pile up no residue. Over the last 20 of 200 more cycles the mean growth is 0.039 with that haste, and 0.0098 without."}}, "r²SCAN+rVV10": {"outcomes": {"50 to 625 °C": "no growth of CoSi2", "650 °C": "no growth of CoSi2; a dose converts or removes nearly all of the main solid within reach, so the amounts may depend on that assumed depth"}, "°C": [100, 150, 200, 250, 300, 350, 400], "Co in a cycle": [0, 0, 0, 0, 0, 0, 0], "Si in a cycle": [0, 0, 0, 0.017, 0.0083, 0.0069, 0], "Co from the precursor alone": [0.017, 0, 0, 0, 0, 0, 0], "still_changing_in_the_last_cycle": "275 to 325 °C", "at_400_°C_where_the_cycles_give_no_growth": {"left_on_each_nm2": {"Si*": 15, "Co*": 2.7, "P*": 2.6, "SiCl*": 0.072}, "most_limiting_step": "None was confirmed. Making Si2Cl6* → 2 SiCl3* ten times faster both ways raises the growth a few cycles later from 0.0021 to 0.0043, the most of 19 tried that pile up no residue, but that gain fades. Over the last 20 of 200 more cycles the mean growth is 0.0011 with that haste, and 0.0012 without. No other step was followed so long."}}, "optB88-vdW": {"outcomes": {"50 to 375 °C": "no growth of CoSi2", "400 to 425 °C": "no growth of CoSi2; a dose converts or removes nearly all of the main solid within reach, so the amounts may depend on that assumed depth", "450 °C": "no growth of CoSi2, with solid CoP favoured; a dose converts or removes nearly all of the main solid within reach, so the amounts may depend on that assumed depth", "475 °C": "no growth of CoSi2, with solid Co2P favoured; a dose converts or removes nearly all of the main solid within reach, so the amounts may depend on that assumed depth", "500 to 575 °C": "self-limited growth, off the film's composition, with solid Co2P favoured; a dose converts or removes nearly all of the main solid within reach, so the amounts may depend on that assumed depth", "600 to 625 °C": "self-limited growth, off the film's composition, with solid Co2P favoured", "650 °C": "self-limited growth, off the film's composition, with solid Co2P favoured; the precursor by itself deposits more if its residues can form Co2P"}, "°C": [100, 150, 200, 250, 300, 350, 400], "Co in a cycle": [0, 0, 0, 0.011, 0.013, 0.025, 0.082], "Si in a cycle": [0, 0, 0.036, 0.023, 0.026, 0.05, 0.051], "Co from the precursor alone": [0, 0, 0, 0.0063, 0.016, 0.029, 0.028], "still_changing_in_the_last_cycle": "225 to 650 °C", "earlier_cycles_that_did_grow_where_the_last_doesn't,_if_ten_or_more": {"300 °C": 21, "325 °C": 23, "350 °C": 28, "375 °C": 30, "400 °C": 36}, "at_400_°C_where_the_cycles_give_no_growth": {"left_on_each_nm2": {"Co*": 5.0, "P*": 4.9, "CoCl*": 0.53}, "most_limiting_step": "CoH(PF3)4* → Co(PF3)4* + H*, in the dose and purge of CoH(PF3)4. Its barrier on the bare face is 0.54 eV. Made ten times faster both ways, it raises the growth a few cycles later from 0.07 to 0.23, the most of 19 tried that pile up no residue. Over the last 20 of 200 more cycles the mean growth is 0.11 with that haste, and 0.04 without."}}, "RPBE": {"outcomes": {"50 to 650 °C": "no growth of CoSi2"}, "°C": [100, 150, 200, 250, 300, 350, 400], "Co in a cycle": [0, 0, 0, 0, 0, 0, 0], "Si in a cycle": [0, 0, 0, 0, 0, 0, 0], "Co from the precursor alone": [0, 0, 0, 0, 0, 0, "etches all within reach"], "where_the_film_loses_almost_only_Si,_which_can't_last": "450 to 650 °C", "at_400_°C_where_the_cycles_give_no_growth": {"left_on_each_nm2": {"Si*": 10, "Co*": 4.6}}}, "rev-vdW-DF2, if every adsorbate crowds every other": {"50 to 650 °C": "no growth of CoSi2"}, "rev-vdW-DF2, if a metal atom can join or leave the film with one halogen, as at a kink": {"50 to 475 °C": "no growth of CoSi2", "500 to 575 °C": "no growth of CoSi2; a dose converts or removes nearly all of the main solid within reach, so the amounts may depend on that assumed depth", "600 to 650 °C": "no growth of CoSi2, with solid Co2P favoured; a dose converts or removes nearly all of the main solid within reach, so the amounts may depend on that assumed depth"}}, "one_simulated_cycle": {"about": "Cycle 100 of rev-vdW-DF2's simulation at 400 °C, on each nm². Only the largest amounts are given.", "doses": [{"dose": "CoH(PF3)4", "gases_given_off_less_taken_up": {"PF3(g)": 0.056, "CoH(PF3)4(g)": -0.015, "H2(g)": 0.0076}, "left_after_its_purge": {"Si*": 15, "P*": 2.8, "Co*": 2.6, "SiCl*": 0.062}, "change_in_solids": {}}, {"dose": "Si2Cl6", "gases_given_off_less_taken_up": {"Si2Cl6(g)": -0.02}, "left_after_its_purge": {"Si*": 14, "P*": 2.8, "Co*": 2.5, "SiCl*": 0.18}, "change_in_solids": {"CoSi2(s)": 0.045}}, {"dose": "H2", "gases_given_off_less_taken_up": {"HCl(g)": 0.12, "H2(g)": -0.061}, "left_after_its_purge": {"Si*": 15, "P*": 2.8, "Co*": 2.6, "SiCl*": 0.062}, "change_in_solids": {"CoSi2(s)": -0.044}}]}, "simulated_window_up_to_400_°C": {"rev-vdW-DF2": "none", "r²SCAN+rVV10": "none", "optB88-vdW": "none", "RPBE": "none", "agreement": "No functional has one.", "rev-vdW-DF2, if every adsorbate crowds every other": "none", "rev-vdW-DF2, if a metal atom can join or leave the film with one halogen, as at a kink": "none"}}